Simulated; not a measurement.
{"formula": "Sr2Ga2F10·H2O", "space_group": "Cmce", "property": "band gap", "method": {"name": "HSE06, without phonons or spin–orbit coupling, but for the values that name the coupling", "program": "dft"}, "values": {"band_gap_eV": 8.14, "gap_type": "direct", "valence_top_at": "Γ", "conduction_bottom_at": "Γ", "least_direct_gap_eV": 8.14, "band_gap_with_spin_orbit_eV": 8.14}, "structure": {"cell": {"a": 7.782, "b": 19.568, "c": 10.713}, "sites": [["Sr", "8e", 0.25, 0.22, 0.25], ["Sr", "8f", 0, 0.1186, 0.5468], ["Ga", "8e", 0.25, 0.0341, 0.25], ["Ga", "8f", 0, 0.182, 0.9356], ["O", "8f", 0, 0.0843, 0.9545], ["H", "16g", 0.1031, 0.0608, 0.9229], ["F", "8f", 0, 0.0295, 0.2134], ["F", "8f", 0, 0.1797, 0.7546], ["F", "8f", 0, 0.1995, 0.1084], ["F", "8f", 0, 0.2198, 0.4003], ["F", "16g", 0.2024, 0.1038, 0.3643], ["F", "16g", 0.2131, 0.0332, 0.6277], ["F", "16g", 0.2385, 0.1876, 0.9229]], "relaxed_in": "r²SCAN", "starting_structure": "a measured one from the Crystallography Open Database"}, "ground_state": {"method": "r²SCAN", "program": "dft", "energy_above_hull_meV_per_atom": 0, "band_gap_eV": 6.74, "magnetic_order": "none"}, "notes_on_the_results": {"notes": ["Spin–orbit coupling doesn't change the gap in r²SCAN on this structure, and so is taken not to change HSE06's."], "on_the_method": {"known_error": "In our tests on 19 crystals other than halides to which it gave over 6 eV, HSE06 missed the measured gap, mostly an edge of absorption, by 0.65 eV on average, and was usually too narrow."}}, "run_times": {"this_property": ["HSE06 single point with band energies (68 atoms, 6 k-points, bands at 4 k-points): 31 s on 32 vCPUs (AMD EPYC).", "r²SCAN+SOC single point with band energies (68 atoms, 3×3×3 k-mesh, with a search for the band edges over many further k-points): 84 s on 16 vCPUs (AMD EPYC).", "Together these used 39 vCPU-minutes.", "Of these, the runs added for a study of the band edges with spin–orbit coupling (methods run: r²SCAN+SOC) used 22 vCPU-minutes.", "A calculation may also rest on runs that weren't added for it."]}}